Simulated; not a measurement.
{"material": "amorphous Hf₇₀Ti₃₀ oxide", "family": "amorphous high-κ oxides", "design": {"base": "Hf", "second": "Ti", "second_percent": 30, "third": null, "third_percent": 0, "fourth": null, "fourth_percent": 0, "nitrogen": 0}, "nominal_atomic_percent": {"Hf": 23.33, "O": 66.67, "Ti": 10.0}, "method": "The learned potential PET-MAD-S 1.6 cooled 6 melts of about 100 atoms (starting temperature 4000 to 4400 K) at 90 to 280 K/ps, with its pressure corrected to DFT's, to 45% of their starting temperature, and then to 300 K in a few ps. r²SCAN+rVV10 then relaxed each glass's atoms and volume at 0 K. Springs kept the hot anions from pairing. So fast a quench leaves more disorder than a real glass has, and the composition may really crystallise or unmix. VASP then calculated the cells in r²SCAN+rVV10 at one k-point, without spin. A cell counts as relaxed if no force is over 0.15 eV/Å. A learned potential proposes how the ions follow a strain or a field, and directions in which it slides are pinned. That can leave one cell's modulus a fifth too high. The moduli are Voigt's averages, an upper bound. Neighbours are counted within 1.32 times the cation's usual distance to its three nearest anions, and their means are over the cations. The mean bond length averages each kind of bond's median. The formation energy is from the elements' crystals and molecules, whose runs had their own cutoff and k-meshes, with no correction. The electrons' responses are plain r²SCAN's. The spectrum is of independent electrons on a finer mesh, with the empty bands raised by HSE06's shift. Tauc's line is fitted where α is 30,000 to 200,000 per cm, and no gap is given where it ends well below the cells' lowest transitions. The index is at 633 nm, from ε∞ in a finite field, with that spectrum's dispersion.", "check_against_measurements": {"summary": "Against measurements on dense films and bulk glasses of oxides and oxynitrides, this method's mean error, and its root-mean-square error in a change, were: density 1% low and 5% (45 cases); Young's modulus 18% low and 21% (29 cases); index 1% high and 3% (34 cases); dielectric constant κ 3% low and 37% (76 cases); Tauc gap 13% low and 23% (31 cases, and 1 with no value). Over amorphous materials of all sorts, they were 1% high and 2% for 50 bond lengths, and 1% high and 13% for 53 coordination numbers. No formation energy or thermal conductivity was compared.", "properties": {"density": {"bar": "met", "least_change_taken_as_resolved": "12%"}, "Young's modulus": {"bar": "missed, with an error in a change of 21% (23% among films), against a bar of 11% and 64% for predicting no change", "least_change_taken_as_resolved": "26%"}, "refractive index": {"bar": "missed, with an error in a change of 4.1% among films, against a bar of 3.5% and 19% for predicting no change", "least_change_taken_as_resolved": "7%"}, "dielectric constant κ": {"bar": "missed, with an error in a change of 37% (45% among films), against a bar of 15% and 90% for predicting no change", "least_change_taken_as_resolved": "57%"}, "Tauc gap": {"bar": "missed, with an error in a change of 23%, against a bar of 9% and 39% for predicting no change", "least_change_taken_as_resolved": "26%"}, "mean bond length": {"bar": "missed, with an error in a change of 2.7% among films, against a bar of 2% and 22% for predicting no change", "least_change_taken_as_resolved": "4%"}, "mean coordination number": {"bar": "missed, with an error in a change of 13% (15% among films), against a bar of 10% and 69% for predicting no change", "least_change_taken_as_resolved": "17%"}}}, "density_g_per_cm3": {"mean": 7.765, "standard_error": 0.082, "cells": 6}, "youngs_modulus_gpa": {"mean": 130.574, "standard_error": 6.971, "cells": 6}, "refractive_index": {"mean": 2.15, "standard_error": 0.011, "cells": 4}, "static_dielectric_constant": {"mean": 20.457, "standard_error": 0.835, "cells": 4}, "tauc_gap_ev": {"mean": 4.342, "standard_error": 0.035, "cells": 4}, "mean_coordination": {"mean": 6.095, "standard_error": 0.046, "cells": 6}, "mean_bond_length_angstrom": {"mean": 2.058, "standard_error": 0.003, "cells": 6}, "formation_energy_ev_per_atom": {"mean": -3.592, "standard_error": 0.008, "cells": 6}, "reuss_lower_bound_on_youngs_modulus_gpa": 108.778, "neighbours": {"Hf": {"O": {"number": 6.4, "median_distance_angstrom": 2.107}}, "O": {"Hf": {"number": 2.24, "median_distance_angstrom": 2.107}, "Ti": {"number": 0.808, "median_distance_angstrom": 1.923}}, "Ti": {"O": {"number": 5.383, "median_distance_angstrom": 1.923}}}, "spectrum": {"note": "Near and below the gap it includes the defect states that so fast a quench leaves.", "photon_energy_ev": [3.3, 3.8, 4.3, 4.8, 5.3, 5.8, 6.3, 6.8, 7.3], "epsilon_2": [0.0, 0.0, 0.009, 0.351, 1.375, 2.415, 3.047, 3.52, 4.29]}, "notes_on_the_results": {"remarks": ["2 of the 6 melts showed Bragg peaks at first, and ended amorphous only when cooled again, faster.", "HSE06's highest filled and lowest empty levels at Γ, which may be a defect's, lie 4.25, 4.42, 4.33, 4.39 eV apart in the cells. It puts the six levels on each side of the gap 1.23 eV further apart, on average, than r²SCAN does.", "Tauc's line is fitted to the cells' mean r²SCAN spectrum of independent electrons, raised by that much, where α is 30,000 to 200,000 cm⁻¹. α first reaches 10,000 cm⁻¹ at 4.60 eV and 100,000 cm⁻¹ at 5.15 eV.", "The cells' own indices are 2.154, 2.147, 2.122, 2.175, and those cells' mean density is 7.693 g/cm³."]}, "run_times": ["melt and quench on the learned potential PET-MAD-S 1.6 (with VASP's single points, to correct its pressure), 6 runs (99 to 102 atoms): 6,252 to 10,474 s each on 4 vCPUs (AMD EPYC, Intel Xeon).", "r²SCAN+rVV10 relaxation in VASP, 6 runs (99 to 102 atoms): 372 to 6,483 s each on 16 vCPUs (AMD EPYC, Intel Xeon).", "r²SCAN response to a field in VASP, 4 runs (99 to 102 atoms): 925 to 2,317 s each on 16 vCPUs (AMD EPYC, Intel Xeon).", "r²SCAN+rVV10 force constants in VASP, 4 runs (99 to 102 atoms): 804 to 1,888 s each on 16 vCPUs (AMD EPYC, Intel Xeon).", "r²SCAN+rVV10 elastic constants in VASP, 6 runs (99 to 102 atoms): 1,114 to 3,709 s each on 16 vCPUs (AMD EPYC, Intel Xeon).", "HSE06 levels in VASP, 4 runs (99 to 102 atoms): 172 to 337 s each on 16 vCPUs (AMD EPYC, Intel Xeon).", "r²SCAN optical spectrum in VASP, 4 runs (99 to 102 atoms): 624 to 824 s each on 16 vCPUs (AMD EPYC, Intel Xeon)."]}